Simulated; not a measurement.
{"formula": "BaNdGaO4", "space_group": "P2_12_12_1", "property": "lattice thermal conductivity", "of": {"temperature_K": 600}, "method": {"name": "the phonons' Boltzmann equation with three-phonon, four-phonon and isotope scattering, and wave-like tunnelling between branches, on forces from r²SCAN", "program": "Our DFT code, phono3py 4.13 and FourPhonon 1.3, with our own scripts for the force constants", "known_error": "In our test of r²SCAN near 300 K on 7 crystals with such strongly damped phonons, it was typically a factor of 1.4 from the measured value, and mostly too low."}, "notes": ["The conductivity is a mean over directions, for the perfect lattice as it is at 0 K, whether or not that survives to this temperature.", "The force constants were fitted to the forces in 70 randomly displaced supercells, with Born charges found by perturbation theory in our DFT code with r²SCAN.", "The strongest bonds set the cubic forces' share, which says little of a loosely held atom.", "The carriers' medians are weighted by the heat that each mode carries, and that of the free path needn't be the product of the other two. These medians follow whichever modes still carry the heat, so more scattering can raise them.", "Branches are counted from the lowest at each wavevector.", "The phonons' mesh has 175 wavevectors, and a listed mode's share of the heat is that of all its equivalent wavevectors together. The modes nearest Γ also stand for the longer waves that the mesh misses, so their shares, and those of the lowest frequencies, depend on the mesh.", "Tunnelling between branches is in the conductivity, and is left out of the shares of the heat and of the medians.", "The 4f levels of Nd, which scatter phonons and hold heat in a real crystal, are left out.", "Wavevectors q are in the reciprocal axes of the conventional cell.", "Our tests of these vibrations against measurement had no crystal with a partly filled 4f shell in the core.", "The remaining notes are on the crystal's structure and ground state.", "Nd is calculated as trivalent, with its 4f electrons held in the core, so their moment and levels are left out. Its PAW file is pslibrary's, regenerated with an added f projector that was set by agreement with VASP.", "The gap in r²SCAN is usually too narrow, but the 4f levels that are left out, above all Pr's and Tb's, can really lie inside a wide gap, and make the real one narrower still."], "caution": "Some of these results are doubtful; see the notes after them.", "values": {"conductivity_W_per_m_K": 1.6, "conductivity_by_axis_W_per_m_K": {"a": 1.7, "b": 1.6, "c": 1.7}, "isotopically_pure_conductivity_W_per_m_K": 1.6, "conductivity_in_100_nm_grains_W_per_m_K": 1.4, "conductivity_by_axis_within_one_100_nm_grain_W_per_m_K": {"a": 1.5, "b": 1.4, "c": 1.5}, "frequency_below_which_heat_is_carried_in_100_nm_grains_cm-1": {"50%": 52, "90%": 192}, "percent_of_heat_by_the_lowest_three_branches_in_100_nm_grains": 74, "lattice_thermal_diffusivity_mm2_per_s": 0.62, "isochoric_heat_capacity_MJ_per_m3_K": 2.65, "heat_carriers": {"median_free_path_nm": 16, "median_speed_km_per_s": 2.5, "median_lifetime_ps": 5.1, "percent_of_heat_capacity_that_carries_half_the_heat": 0.43}, "frequency_below_which_heat_is_carried_cm-1": {"50%": 45, "90%": 151}, "percent_of_heat_by_frequency_cm-1": {"0 to 50": 54, "50 to 100": 31, "100 to 150": 5, "150 to 200": 2, "200 to 250": 2, "250 to 300": 1, "over 300": 5}, "percent_of_heat_by_branch": {"1": 28, "2": 26, "3": 25, "4": 2, "5": 1, "6": 0, "7 to 84": 18}, "modes_that_carry_the_most_heat": [{"branch": 3, "at": "q = (0, 0, 1/5)", "equivalent_wavevectors": 2, "frequency_cm-1": 38, "speed_km_per_s": 5.5, "lifetime_ps": 11, "percent_of_heat": 5.1}, {"branch": 3, "at": "q = (1/7, 0, 0)", "equivalent_wavevectors": 2, "frequency_cm-1": 45, "speed_km_per_s": 5.3, "lifetime_ps": 7.4, "percent_of_heat": 4.1}, {"branch": 3, "at": "q = (1/7, 0, 1/5)", "equivalent_wavevectors": 4, "frequency_cm-1": 57, "speed_km_per_s": 4.7, "lifetime_ps": 5.1, "percent_of_heat": 3.6}, {"branch": 3, "at": "q = (0, 1/5, 0)", "equivalent_wavevectors": 2, "frequency_cm-1": 44, "speed_km_per_s": 4.5, "lifetime_ps": 7.2, "percent_of_heat": 3.4}, {"branch": 3, "at": "q = (0, 1/5, 1/5)", "equivalent_wavevectors": 4, "frequency_cm-1": 58, "speed_km_per_s": 4.6, "lifetime_ps": 4.2, "percent_of_heat": 3.3}, {"branch": 2, "at": "q = (1/7, 1/5, 1/5)", "equivalent_wavevectors": 8, "frequency_cm-1": 43, "speed_km_per_s": 2.8, "lifetime_ps": 5.8, "percent_of_heat": 2.8}, {"branch": 1, "at": "q = (0, 0, 1/5)", "equivalent_wavevectors": 2, "frequency_cm-1": 19, "speed_km_per_s": 2.8, "lifetime_ps": 23, "percent_of_heat": 2.8}, {"branch": 2, "at": "q = (1/7, 0, 0)", "equivalent_wavevectors": 2, "frequency_cm-1": 26, "speed_km_per_s": 3.1, "lifetime_ps": 14, "percent_of_heat": 2.7}], "heat_capacity_weighted_anharmonic_linewidth_percent_of_frequency": 6.0, "cubic_forces_at_classical_thermal_displacements_percent_of_harmonic": 23, "four_phonon_percent_of_heat_carrying_phonons_scattering": 10, "tunnelling_percent_of_conductivity": 35}, "structure": {"cell": {"a": 5.861, "b": 7.113, "c": 9.942}, "sites": [["Ba", "4a", 0.0058, 0.0797, 0.4211], ["Nd", "4a", 0.0136, 0.2476, 0.7996], ["Ga", "4a", 0.0134, 0.5347, 0.4172], ["O", "4a", 0.0009, 0.9017, 0.9227], ["O", "4a", 0.1648, 0.7504, 0.4707], ["O", "4a", 0.2436, 0.4469, 0.3036], ["O", "4a", 0.2445, 0.9859, 0.183]], "relaxed_in": "r²SCAN", "starting_structure": "a measured one from the Crystallography Open Database"}, "ground_state": {"method": "r²SCAN", "program": "our DFT code", "energy_above_hull_meV_per_atom": 0, "magnetic_order_without_4f_moments": "none"}, "notes_on_the_results": {"notes": ["The conductivity would be 8% higher without four-phonon scattering, and unchanged in the relaxation-time approximation.", "Our own correction for the longest sound waves, which phono3py's mesh samples poorly, gives 13% of the conductivity.", "The grains' walls are taken to scatter every phonon. The conductivity in grains includes 0.58 W/(m K) of tunnelling, which was calculated again with the walls' scattering added to the modes' widths. The values by axis within one grain include tunnelling.", "Tunnelling isn't calculated again for the mean values without four-phonon scattering and with one isotope of each element, but is held at 0.58 W/(m K).", "By the fitted force constants, the lowest optical mode at Γ is 65 cm⁻¹, with 78% of its kinetic energy on Ba and 13% on O; and the lowest mode of the waves that double the cell, at q = (0, 0, 1/2), is 46 cm⁻¹, moving the atoms mostly along b, with 41% of its kinetic energy on Ba, 31% on Nd, 15% on Ga and 14% on O. A mode can be low because its atoms are heavy, so these shares needn't show which atom is held most loosely.", "At 600 K its phonons are strongly damped. Heat then also shifts their frequencies, which is left out, and can change the value by a third or more.", "A separate calculation of its harmonic spectrum, by frozen waves, found no imaginary mode at its own wavevectors."]}, "run_times": {"this_property": ["Drawing of randomly displaced supercells: 3 s on 4 vCPUs (AMD EPYC).", "Our DFT code, r²SCAN single point, 74 runs: from 7 s (84 atoms, 3 k-points) to 87 s (140 atoms, 6 k-points) on 16 vCPUs, summing to 40 min.", "Our DFT code, r²SCAN DFPT permittivity and Born charges with their ground state (28 atoms, 24 k-points, 96-point k-mesh for the field's response in a reduced basis): 2.1 min on 16 vCPUs (AMD EPYC).", "phono3py and FourPhonon, phonon Boltzmann transport with three-phonon scattering and randomly sampled four-phonon processes, after a fit of force constants to given forces (28 atoms, 175 three-phonon q-points): 6.4 min on 16 vCPUs (AMD EPYC).", "Together these used 13 vCPU-hours."]}}